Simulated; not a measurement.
{"formula": "CaMoO3(SeO3)", "space_group": "P-1", "property": "band gap under pressure", "method": {"name": "r²SCAN, from cells of slightly less and more volume with the shape and atoms relaxed, at 0 K", "program": "dft", "known_error": "In our tests of r²SCAN on nine mostly stiff crystals without moments, the gap's dE/d ln V was on average 1.0 eV from the measured one and its dE/dP 7 meV per GPa, though a soft crystal's error per GPa can be many times that."}, "notes": ["The remaining notes are on the crystal's structure and ground state.", "The gap in r²SCAN is typically 20 to 30% too narrow, by our tests."], "caution": "Some of these results are doubtful; see the notes after them.", "structure": {"cell": {"a": 6.659, "b": 7.121, "c": 10.443, "alpha": 80.35, "beta": 77.92, "gamma": 89.06}, "sites": [["Ca", "2i", 0.1551, 0.2126, 0.1616], ["Ca", "2i", 0.2549, 0.359, 0.4905], ["Mo", "2i", 0.324, 0.0394, 0.8016], ["Mo", "2i", 0.3358, 0.536, 0.8024], ["Se", "2i", 0.1347, 0.6913, 0.2122], ["Se", "2i", 0.2194, 0.8581, 0.5203], ["O", "2i", -0.0001, 0.8962, 0.1954], ["O", "2i", 0.0095, 0.4778, 0.8304], ["O", "2i", 0.025, 0.1841, 0.394], ["O", "2i", 0.0814, 0.6218, 0.3791], ["O", "2i", 0.2174, 0.7814, 0.8283], ["O", "2i", 0.2792, 0.072, 0.9641], ["O", "2i", 0.3024, 0.0335, 0.5959], ["O", "2i", 0.3262, 0.4357, 0.9637], ["O", "2i", 0.3401, 0.6527, 0.5809], ["O", "2i", 0.3578, 0.3116, 0.7232], ["O", "2i", 0.4061, 0.3854, 0.2494], ["O", "2i", 0.4192, 0.0152, 0.2292]], "relaxed_in": "r²SCAN", "starting_structure": "a guess, made by putting other elements into another crystal's structure, and relaxing or resizing it with learned potentials"}, "values": {"gap_slope_with_pressure_meV_per_GPa": -4.7, "gap_slope_with_log_volume_eV": 0.31, "least_direct_gap_slope_with_log_volume_eV": 0.53, "hydrostatic_bulk_modulus_GPa": 65.8}, "ground_state": {"method": "r²SCAN", "program": "dft", "energy_above_hull_meV_per_atom": 0, "band_gap_eV": 2.46, "magnetic_order": "none"}, "notes_on_the_results": {"notes": ["With 2% less and more volume (steps of 0.02 in ln V), and the shape and atoms relaxed, the pressure changes by +1.39 and −1.24 GPa, which is a bulk modulus of 65.8 GPa. Each 1% of volume changes a by 0.36%, b by 0.12% and c by 0.52%, and the angles too.", "The r²SCAN gap changes by −6 meV when squeezed and by +6 meV when stretched, so dE/d ln V is 0.31 eV and dE/dP is −4.7 meV per GPa.", "The least direct gap changes by −11 meV when squeezed and by +10 meV when stretched, so its dE/d ln V is 0.53 eV and its dE/dP is −8.1 meV per GPa.", "A slope of under 1 eV in the volume is within the method's error, so even its sign is unsure."]}, "run_times": {"this_property": ["r²SCAN relaxation in a fixed cell, 11 runs (36 atoms, 90 k-points): from 79 s to 3.0 min (both of those: 6 steps) on 16 vCPUs (Intel Xeon), summing to 23 min.", "r²SCAN single point with band energies, 3 runs (36 atoms, 24 k-points): from 34 s (bands at 58 k-points) to 47 s (bands at 38 k-points) on 16 vCPUs (Intel Xeon), summing to 1.9 min.", "Together these used 6.7 vCPU-hours."]}}